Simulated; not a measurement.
{"formula": "C20H18Fe3N4O18", "space_group": "P-1", "property": "band gap", "method": {"name": "HSE06, without phonons or spin–orbit coupling", "program": "dft", "known_error": "In our tests on 44 magnetic insulators of 3d metals, HSE06 missed the measured gap, mostly an edge of absorption, by 0.7 eV on average, and was usually too wide."}, "notes": ["Whether the gap is direct is judged in the zone of the magnetic cell, which is twice as large as the crystal's primitive cell and folds its bands.", "HSE06 can hold up moments and open a false gap in a compound that is really a metal, as many with one d electron or a mixed valence are.", "The remaining notes are on the crystal's structure and ground state.", "r²SCAN+rVV10 can choose the wrong magnetic order, or give one to a crystal that really has none."], "structure": {"cell": {"a": 6.336, "b": 9.374, "c": 10.092, "alpha": 107.42, "beta": 90.23, "gamma": 102.05}, "sites": [["N", "2i", 0.271, 0.5083, 0.7695], ["N", "2i", 0.3314, 0.6629, 0.7953], ["H", "2i", -0.0056, 0.0128, 0.7289], ["H", "2i", 0.1568, 0.2709, 0.362], ["H", "2i", 0.1905, 0.1186, 0.4743], ["H", "2i", 0.2317, 0.0018, 0.7778], ["H", "2i", 0.2375, 0.8532, 0.0818], ["H", "2i", 0.3371, 0.0626, 0.3531], ["H", "2i", 0.3603, 0.8361, 0.4728], ["H", "2i", 0.3597, 0.7253, 0.8977], ["H", "2i", 0.4024, 1.0112, 0.1063], ["Fe", "1a", 0, 0, 0], ["Fe", "2i", 0.2053, 0.304, 0.8364], ["C", "2i", 0.1905, 0.3559, 0.1353], ["C", "2i", 0.2033, 0.3942, 0.3874], ["C", "2i", 0.2236, 0.4594, 0.2808], ["C", "2i", 0.2316, 0.4203, 0.6378], ["C", "2i", 0.2457, 0.4855, 0.5256], ["C", "2i", 0.2821, 0.6204, 0.3116], ["C", "2i", 0.3036, 0.6964, 0.1994], ["C", "2i", 0.3059, 0.6463, 0.5567], ["C", "2i", 0.3206, 0.7124, 0.4486], ["C", "2i", 0.3552, 0.7392, 0.7003], ["O", "2i", 0.1154, 0.2155, 0.117], ["O", "2i", 0.1122, 0.0544, 0.8076], ["O", "2i", 0.1353, 0.7207, 0.1499], ["O", "2i", 0.1805, 0.2753, 0.622], ["O", "2i", 0.1975, 0.0339, 0.3899], ["O", "2i", 0.2448, 0.4149, 0.0396], ["O", "2i", 0.2848, 0.9387, 0.0414], ["O", "2i", 0.4217, 0.8841, 0.7386], ["O", "2i", 0.4879, 0.7449, 0.1646]], "relaxed_in": "r²SCAN+rVV10", "starting_structure": "a measured one from the Crystallography Open Database"}, "values": {"band_gap_eV": 1.77, "gap_type": "direct", "least_direct_gap_eV": 1.77}, "ground_state": {"method": "r²SCAN+rVV10", "program": "dft", "energy_above_hull_meV_per_atom": 166, "band_gap_eV": 0.49, "magnetic_order": "antiferromagnetic"}, "run_times": {"this_property": ["HSE06 single point with band energies (126 atoms, 4 k-points, bands at 6 k-points, spin-polarised): 2.4 min on 32 vCPUs (AMD EPYC)."]}}